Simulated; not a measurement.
{"formula": "PdAu6Sn", "space_group": "P-6m2", "property": "optical response and colour of a metal", "method": {"name": "r²SCAN", "program": "dft", "known_error": "In our tests on 21 metals, its reflectance near 633 nm missed the measured one by 4 percentage points in the median, but by 19 to 28 in copper, TiN and AuAl₂, and in an earlier test by 38 in VN."}, "notes": ["The spectrum is that of independent particles, without local fields or spin–orbit coupling. The free electrons' damping isn't calculated, but taken as 0.1 eV. The transitions between bands are smeared by 0.1 eV, and their lifetimes, which would smooth peaks and dips, are left out.", "A reflectance is a flat surface's at normal incidence, and the colour is that of its mirror reflection in daylight. They and ε are means over polarisations. The film is free-standing and has that mean ε, and the sunlight is AM1.5G. The sphere is far smaller than the wavelength, and a value for a range is a mean over photon energy.", "r²SCAN puts the filled d bands of Au too high, so any transitions from them begin too low, in a true metal by some tenths of an eV.", "The lowest plasmon is taken as the first energy at which ε₁ rises through zero with an ε₂ under 2, or under 5 if that zero is sharp."], "values": {"unscreened_plasma_energy_of_free_electrons_eV": 5.54, "least_unscreened_plasma_energy_over_polarisations_eV": 5.22, "polarisation_of_plasmon_and_onset": "along c", "lowest_plasmon_eV": null, "interband_onset_eV": null, "reflectance_percent": {"450 nm": 57, "550 nm": 68, "633 nm": 70, "650 nm": 70}, "permittivity_at_633_nm": {"ε1": -14, "ε2": 19}, "interband_ε2": {"0.5 eV": 61, "0.75 eV": 73, "1 eV": 55, "1.25 eV": 40, "1.5 eV": 28, "2 eV": 18, "3 eV": 9.3, "5 eV": 6.0}, "plasmonic_quality_−ε1/ε2_at_633_nm": 0.76, "colour_CIELAB": {"L*": 85, "a*": 1, "b*": 9, "C*": 9}, "sunlight_absorbed_by_an_opaque_piece_percent": 30, "daylight_through_a_10_nm_film_percent": 28, "width_of_hyperbolic_range_eV": 0.0, "absorption_of_a_small_sphere_in_water_um2_per_um3": {"400 to 700 nm": 20, "700 to 1350 nm": 3.3}, "mean_interband_ε2_from_800_to_2500_nm": 52}, "structure": {"cell": {"a": 5.847, "c": 4.803}, "sites": [["Pd", "1a", 0, 0, 0], ["Au", "3j", 0.5021, 0.4979, 0], ["Au", "3k", 0.8357, 0.1643, 0.5], ["Sn", "1d", "1/3", "2/3", 0.5]], "relaxed_in": "r²SCAN", "starting_structure": "a calculated one from the Alexandria database"}, "ground_state": {"method": "r²SCAN", "program": "dft", "energy_above_hull_meV_per_atom": 74, "magnetic_order": "none"}, "notes_on_the_results": {"notes": ["The free electrons' plasma energy is 5.54 eV (5.2 across c and 6.1 along c). The plasmon is given for light polarised along c, where the crystal conducts best. That polarisation's ε₁ first rises through zero at 8.30 eV, but with an ε₂ of 3.2 that is too damped to count as a plasmon. With such a loss a zero counts only if its width is under a fifth of its energy, and this one's width is 5.11 eV. That polarisation has no plasmon up to 24 eV.", "For light polarised along c, the ε₂ of the transitions between bands is already over 1 at 0.3 eV, the lowest energy that is looked at, so no onset is given.", "The absorption of a small sphere of it in water has no strong, clear peak between 0.5 and 5 eV, but rises to 73 μm² per μm³ by 5 eV. The sphere's plasmon needs ε₁ near −3.5 and a small ε₂.", "The remaining notes are on the crystal's structure and ground state.", "Another structure of this formula, one from Alexandria in space group Amm2, lies 21 meV per atom below the crystal."]}, "run_times": {"this_property": ["r²SCAN single point with independent-particle optics (8 atoms, 576 k-points, 122 bands, k·p interpolation between the k-points): 95 s on 4 vCPUs (AMD EPYC)."]}}